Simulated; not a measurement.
{"formula": "AgInGeS4", "space_group": "I-4", "property": "band gap", "method": {"name": "HSE06, without phonons or spin–orbit coupling, but for the values that name the coupling", "program": "dft", "known_error": "In our tests on 80 compounds of Cu or Ag, HSE06 missed the measured gap by 0.35 eV on average, and was usually too narrow."}, "notes": ["Coordinates of k are in the reciprocal axes of the conventional cell."], "structure": {"cell": {"a": 5.84, "c": 9.918}, "sites": [["Ag", "2a", 0, 0, 0], ["In", "2b", 0, 0, 0.5], ["Ge", "2c", 0, 0.5, 0.25], ["S", "8g", 0.232, 0.2601, 0.3579]], "relaxed_in": "r²SCAN+rVV10", "starting_structure": "a calculated one from the Alexandria database"}, "values": {"band_gap_eV": 2.76, "gap_type": "indirect", "valence_top_at": "zone-boundary point k = (0.5, 0.5, 0)", "conduction_bottom_at": "Γ", "least_direct_gap_eV": 2.82, "least_direct_gap_at": "Γ", "band_gap_with_spin_orbit_eV": 2.76}, "ground_state": {"method": "r²SCAN+rVV10", "program": "dft", "energy_above_hull_meV_per_atom": 4, "band_gap_eV": 2.03, "magnetic_order": "none"}, "notes_on_the_results": {"notes": ["Spin–orbit coupling doesn't change the gap in r²SCAN on this structure, and so is taken not to change HSE06's."]}, "run_times": {"this_property": ["HSE06 single point (7 atoms, 4×4×4 k-mesh): 12 s on 16 vCPUs (AMD EPYC).", "r²SCAN single point, 2 runs (7 atoms): 7 s (4×4×4 k-mesh) and 19 s (245 k-points) on 4 vCPUs (AMD EPYC).", "r²SCAN single point with band energies, 3 runs (7 atoms, 4×4×4 k-mesh): from 7 s (bands at 18 k-points) to 15 s (bands at 15 k-points) on 4 vCPUs (AMD EPYC), summing to 35 s.", "r²SCAN+SOC single point with band energies (7 atoms, 4×4×4 k-mesh, with a search for the band edges over many further k-points): 28 s on 16 vCPUs (Intel Xeon).", "Together these used 15 vCPU-minutes.", "Of these, the runs added for a study of the band edges with spin–orbit coupling (methods run: r²SCAN, r²SCAN+SOC) used 12 vCPU-minutes.", "A calculation may also rest on runs that weren't added for it."]}}